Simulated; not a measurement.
{"formula": "Sc2Ag", "space_group": "I4/mmm", "property": "plasma frequency and Fermi velocity", "method": {"name": "r²SCAN", "program": "The DFT code and BoltzTraP2 26.3.1", "known_error": "In our tests on 28 metals, its plasma frequencies missed the measured ones by 13% in the median and were mostly too high, most of all in the magnets Fe and FeSn, at 1.7 and 2.6 times the measured."}, "notes": ["BoltzTraP2 interpolated the bands from 278 irreducible k-points. The sums over the Fermi surface are at 300 K, without spin–orbit coupling. The plasma frequency is Drude's, unscreened. All electrons are taken to have one mean free path λ, which isn't calculated. Correlations that make electrons heavier are left out.", "These are the figures of the magnetic order that is given, and can change much with that order.", "The remaining notes are on the crystal's structure and ground state.", "r²SCAN can give a metal moments that are too large, or that the real one lacks, and can choose the wrong order."], "caution": "The crystal's structure or ground state is in some doubt; see the notes after the results.", "structure": {"cell": {"a": 3.419, "c": 11.081}, "sites": [["Sc", "4e", 0, 0, 0.3467], ["Ag", "2a", 0, 0, 0]], "relaxed_in": "r²SCAN", "starting_structure": "a calculated one from the Alexandria database"}, "values": {"plasma_frequency_eV": 3.71, "rms_fermi_velocity_1e5_m_per_s": 3.6, "resistivity_times_mean_free_path_1e-16_ohm_m2": 15.7, "lowest_plasma_frequency_eV": 2.22, "highest_plasma_frequency_eV": 4.27, "resistivity_times_mean_free_path_along_best_axis_1e-16_ohm_m2": 12.6, "resistivity_times_mean_free_path_along_worst_axis_1e-16_ohm_m2": 31.1, "spin_polarisation_of_current_percent": -16}, "ground_state": {"method": "r²SCAN", "program": "dft", "energy_above_hull_meV_per_atom": 38, "magnetic_order": "ferromagnetic", "kind_of_order_is_decided_in_this_method": false}, "notes_on_the_results": {"notes": ["The plasma frequency is 4.27 eV in the ab plane and 2.22 along c, with a root mean square of 3.71.", "The resistivity times λ is 12.6 × 10⁻¹⁶ Ω m² in the ab plane and 31.1 along c, with a harmonic mean of 15.7.", "The mean plasma frequency is 2.41 eV for the majority spin and 2.82 eV for the minority spin, which add in squares. In these sums the two spins have 0.64 and 0.24 states per eV and atom, with root-mean-square velocities of 2.74 and 5.24 × 10⁵ m/s. With one relaxation time, the current's spin polarisation is 16%, in favour of the minority spin.", "The remaining notes are on the crystal's structure and ground state.", "The crystal lies 38 meV per atom above another structure of this formula, one from Alexandria in space group Fd-3m.", "The magnetic order is undecided, since the lowest states are too close to rank with confidence."]}, "run_times": {"this_property": ["r²SCAN single point with band energies (3 atoms, 3,200 k-points, bands at 108 k-points, spin-polarised): 32 s on 4 vCPUs (Intel Xeon).", "r²SCAN single point with band energies, 2 runs (3 atoms, 3,200 k-points, spin-polarised): 17 s (bands at 278 k-points) and 19 s (bands at 320 k-points) on 16 vCPUs (Intel Xeon).", "BoltzTraP2, band interpolation and Boltzmann transport, 2 runs (3 atoms, 5 bands): 5 s (278 irreducible k-points) and 6 s (108 irreducible k-points) on 4 vCPUs (AMD EPYC).", "Together these used 12 vCPU-minutes."]}}